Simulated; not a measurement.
{"formula": "BaVSbO6", "space_group": "P-31c", "property": "infrared spectrum", "method": {"name": "r²SCAN, from the harmonic vibrations at Γ and the Born charges", "program": "dft", "known_error": "In our tests of r²SCAN on 200 measured infrared and Raman lines of 41 crystals, half of the frequencies were within 1.6% and nine in ten within 7%, soft ones worst, but no intensity was compared with a measurement."}, "notes": ["By symmetry, the optical modes are 3A1g + 8Eg, seen in Raman spectra alone; 5A2u + 9Eu, seen in infrared spectra alone; and 4A1u + 5A2g, seen in neither.", "Only a few kinds of bond are examined in naming a mode's motion, so it may also stretch others.", "The lines are at their harmonic, transverse frequencies. Stability away from Γ wasn't calculated. Intensities are areas, averaged over directions and for a mole of the formula as it's written. A relative one has the largest as 100, and is null where symmetry forbids the line. Brackets give the direction of the field that is absorbed. Only the main shares of the kinetic energy are given.", "The values leave out spin–orbit coupling.", "The remaining notes are on the crystal's structure and ground state.", "The gap in r²SCAN is typically 20 to 30% too narrow, by our tests."], "structure": {"cell": {"a": 5.197, "c": 11.428}, "sites": [["Ba", "2b", 0, 0, 0], ["V", "2c", "1/3", "2/3", 0.25], ["Sb", "2d", "2/3", "1/3", 0.25], ["O", "12i", 0.0142, 0.4034, 0.1543]], "relaxed_in": "r²SCAN", "starting_structure": "a calculated one from the Alexandria database"}, "values": {"infrared_active_lines": 14, "strongest_line_cm-1": 289, "its_intensity_km_per_mol": 2784, "total_intensity_km_per_mol": 9444, "highest_polar_longitudinal_frequency_cm-1": 705, "lines": [{"frequency_cm-1": 46, "symmetry": "A2u (∥ c)", "relative_intensity": 5, "raman_active": false, "kinetic_energy": "Sb 49%, V 29%, Ba 19%"}, {"frequency_cm-1": 60, "symmetry": "Eg", "relative_intensity": null, "raman_active": true, "kinetic_energy": "Sb 46%, O 35%, V 19%"}, {"frequency_cm-1": 73, "symmetry": "Eu (⊥ c)", "relative_intensity": 0, "raman_active": false, "kinetic_energy": "Ba 100%"}, {"frequency_cm-1": 87, "symmetry": "A2g", "relative_intensity": null, "raman_active": false, "kinetic_energy": "Sb 49%, V 46%"}, {"frequency_cm-1": 91, "symmetry": "Eu (⊥ c)", "relative_intensity": 6, "raman_active": false, "kinetic_energy": "Ba 66%, Sb 15%"}, {"frequency_cm-1": 96, "symmetry": "A2g", "relative_intensity": null, "raman_active": false, "kinetic_energy": "O 41%, Sb 35%, V 23%"}, {"frequency_cm-1": 115, "symmetry": "A2u (∥ c)", "relative_intensity": 2, "raman_active": false, "kinetic_energy": "Ba 38%, O 36%, V 26%"}, {"frequency_cm-1": 142, "symmetry": "A1u", "relative_intensity": null, "raman_active": false, "kinetic_energy": "Ba 97%"}, {"frequency_cm-1": 163, "symmetry": "Eu (⊥ c)", "relative_intensity": 6, "raman_active": false, "kinetic_energy": "O 99%"}, {"frequency_cm-1": 178, "symmetry": "Eg", "relative_intensity": null, "raman_active": true, "kinetic_energy": "O 99%"}, {"frequency_cm-1": 243, "symmetry": "A2u (∥ c)", "relative_intensity": 0, "raman_active": false, "kinetic_energy": "O 76%"}, {"frequency_cm-1": 246, "symmetry": "A1u", "relative_intensity": null, "raman_active": false, "kinetic_energy": "O 97%"}, {"frequency_cm-1": 249, "symmetry": "A2g", "relative_intensity": null, "raman_active": false, "kinetic_energy": "O 87%"}, {"frequency_cm-1": 260, "symmetry": "A1g", "relative_intensity": null, "raman_active": true, "kinetic_energy": "O 100%"}, {"frequency_cm-1": 289, "symmetry": "Eu (⊥ c)", "relative_intensity": 100, "raman_active": false, "kinetic_energy": "O 74%, Sb 25%"}, {"frequency_cm-1": 294, "symmetry": "Eg", "relative_intensity": null, "raman_active": true, "kinetic_energy": "O 74%, Sb 25%"}, {"frequency_cm-1": 349, "symmetry": "Eu (⊥ c)", "relative_intensity": 20, "raman_active": false, "kinetic_energy": "V 59%, O 25%, Sb 16%"}, {"frequency_cm-1": 350, "symmetry": "Eg", "relative_intensity": null, "raman_active": true, "kinetic_energy": "V 58%, O 25%, Sb 17%"}, {"frequency_cm-1": 413, "symmetry": "Eu (⊥ c)", "relative_intensity": 67, "raman_active": false, "kinetic_energy": "O 93%", "motion": "stretches V–O"}, {"frequency_cm-1": 428, "symmetry": "Eg", "relative_intensity": null, "raman_active": true, "kinetic_energy": "O 95%", "motion": "stretches V–O"}, {"frequency_cm-1": 482, "symmetry": "Eu (⊥ c)", "relative_intensity": 59, "raman_active": false, "kinetic_energy": "O 90%", "motion": "stretches V–O"}, {"frequency_cm-1": 491, "symmetry": "Eg", "relative_intensity": null, "raman_active": true, "kinetic_energy": "O 90%", "motion": "stretches V–O"}, {"frequency_cm-1": 526, "symmetry": "Eu (⊥ c)", "relative_intensity": 25, "raman_active": false, "kinetic_energy": "O 89%", "motion": "stretches Sb–O"}, {"frequency_cm-1": 533, "symmetry": "Eg", "relative_intensity": null, "raman_active": true, "kinetic_energy": "O 88%", "motion": "stretches Sb–O"}, {"frequency_cm-1": 555, "symmetry": "A2u (∥ c)", "relative_intensity": 40, "raman_active": false, "kinetic_energy": "O 73%, V 19%", "motion": "stretches V–O"}, {"frequency_cm-1": 582, "symmetry": "A2g", "relative_intensity": null, "raman_active": false, "kinetic_energy": "O 97%", "motion": "stretches Sb–O"}, {"frequency_cm-1": 589, "symmetry": "A2u (∥ c)", "relative_intensity": 6, "raman_active": false, "kinetic_energy": "O 88%", "motion": "stretches Sb–O"}, {"frequency_cm-1": 662, "symmetry": "Eu (⊥ c)", "relative_intensity": 3, "raman_active": false, "kinetic_energy": "O 94%", "motion": "stretches Sb–O"}, {"frequency_cm-1": 668, "symmetry": "Eg", "relative_intensity": null, "raman_active": true, "kinetic_energy": "O 94%", "motion": "stretches Sb–O"}, {"frequency_cm-1": 678, "symmetry": "A1u", "relative_intensity": null, "raman_active": false, "kinetic_energy": "O 100%", "motion": "stretches Sb–O"}, {"frequency_cm-1": 679, "symmetry": "A1g", "relative_intensity": null, "raman_active": true, "kinetic_energy": "O 100%", "motion": "stretches Sb–O"}, {"frequency_cm-1": 682, "symmetry": "A2g", "relative_intensity": null, "raman_active": false, "kinetic_energy": "O 69%, V 20%", "motion": "stretches V–O"}, {"frequency_cm-1": 697, "symmetry": "A1g", "relative_intensity": null, "raman_active": true, "kinetic_energy": "O 100%", "motion": "stretches V–O"}, {"frequency_cm-1": 698, "symmetry": "A1u", "relative_intensity": null, "raman_active": false, "kinetic_energy": "O 100%", "motion": "stretches V–O"}]}, "ground_state": {"method": "r²SCAN", "program": "dft", "energy_above_hull_meV_per_atom": 90, "magnetic_order": "none"}, "notes_on_the_results": {"notes": ["The Born charges, as means over directions and each element's atoms, are 2.95 for Ba, 5.63 for V, 4.64 for Sb and −2.20 for O. A line's dipole needn't follow from the mean Born charges, since their principal values run from 2.58 to 3.71 for Ba, from 3.92 to 6.48 for V, from 1.79 to 6.06 for Sb and from −3.76 to −1.09 for O."]}, "run_times": {"this_property": ["r²SCAN DFPT Γ-point phonons, permittivity and Born charges with their ground state (18 atoms, 75 k-points, further k-points of its own for the field's response): 54 s on 16 vCPUs (Intel Xeon)."]}}